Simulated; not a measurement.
{"formula": "InP", "space_group": "F-43m", "property": "phonon-limited carrier mobility", "of": {"carriers": "holes"}, "method": {"name": "Iterated Boltzmann equation with all phonons and electron–phonon matrix elements in PBEsol at the structure given, dipoles and quadrupoles included, on bands that our own script fitted to HSE06's, with spin–orbit coupling in the bands but not in the permittivities", "program": "ABINIT 10.8.3, and our DFT code for HSE06's bands", "known_error": "It leaves out defects, dopants and two-phonon scattering, and in our tests on ten mobilities it gave 0.7 to 3.2 times the measured value, and typically 1.7 times."}, "caution": "The crystal's structure or ground state is in some doubt; see the notes after the results.", "structure": {"cell": {"a": 5.886}, "sites": [["In", "4a", 0, 0, 0], ["P", "4c", 0.25, 0.25, 0.25]], "relaxed_in": "r²SCAN+rVV10", "starting_structure": "a measured one from the Crystallography Open Database"}, "values": {"drift_mobility_300K_cm2_per_V_s": 200, "weighted_mobility_300K_cm2_per_V_s": 170, "diffusion_coefficient_300K_cm2_per_s": 5.2, "momentum_relaxation_time_300K_fs": 63, "acoustic_branches_share_of_resistance_to_nearest_5_percent": 25, "conductivity_mass_300K_in_electron_masses": 0.56, "density_of_states_mass_of_all_valleys_300K_in_electron_masses": 0.92, "effective_density_of_states_300K_1e19_per_cm3": 2.2, "modelled_seebeck_coefficient_at_1e18_per_cm3_300K_microvolt_per_K": 450, "modelled_highest_power_factor_300K_microwatt_per_cm_K2": 24, "electronic_permittivity": 9.4, "static_permittivity": 12.3, "highest_phonon_energy_meV": 42}, "measured": ["The measured hole mass is 0.6 mₑ, for the heavy hole (quoted by the Ioffe Institute's archive of semiconductors).", "The measured static permittivity is 12.61, at room temperature, by infrared spectroscopy (quoted by Young and Frederikse, Journal of Physical and Chemical Reference Data, 1973).", "The measured electronic permittivity is 9.61, at 300 K (quoted by Skelton et al., arXiv:2005.00277, 2020).", "The measured hole mobility is 150 cm²/(V s), at room temperature (quoted on the web site sites.ecse.rpi.edu).", "A static permittivity can change greatly with temperature where a phonon is soft.", "Defects scatter too, so a real sample's value tends to lie below a perfect crystal's."], "ground_state": {"method": "r²SCAN+rVV10", "program": "our DFT code", "energy_above_hull_meV_per_atom": 0, "magnetic_order": "none"}, "notes_on_the_results": {"notes": ["The holes lie in one valley at Γ. The band nearest the gap holds 90% of the holes, and the next bands hold the rest.", "The permittivities are PBEsol's, with its gap widened by 0.88 eV, as much as HSE06 widens it between PBEsol's edges. 1/ε∞ − 1/ε₀, together with the polar phonons' energy, sets how strongly those of long wavelength scatter. At shorter wavelengths the scattering keeps more of PBEsol's own screening.", "The Seebeck coefficient and the power factor are from a model with these carriers alone, in which the conductivity is a power of the energy, fitted to the Boltzmann equation's solution. The power factor is the highest within the doping that the model covers, at about 3 × 10¹⁹ per cm³. The model leaves out scattering by dopants, screening by their carriers, and phonon drag. In our tests on 19 samples of seven crystals, within the doping that it covers, it gave 0.3 to 1.4 times the measured Seebeck coefficients, and typically 0.8 times. It gave 1.2 to 6 times four measured power factors. With a third as many wavevectors the power factor is 20% higher. On that mesh the mobility changes the other way, so the difference comes from the model's fitted exponent or the density-of-states mass.", "With PBEsol's own bands (conductivity mass 0.63 mₑ) and electronic permittivity (11.7), the mobility would be about the same. With a third as many wavevectors for the carriers, the mobility is 11% lower, so a finer mesh would probably raise it further.", "The remaining notes are on the crystal's structure and ground state.", "At its size, the gap in r²SCAN+rVV10 is typically 20 to 40% too narrow, by our tests, and can be under half the real one."]}, "run_times": {"this_property": ["ABINIT, PBEsol search for band valleys with its ground state (2 atoms, bands with spin–orbit coupling): 74 s on 32 vCPUs (AMD EPYC).", "ABINIT, PBEsol DFPT electron–phonon coupling with its ground state and iterative Boltzmann mobilities (2 atoms, 4×4×4 q-mesh, k-meshes up to 56×56×56 near the band edge, bands with spin–orbit coupling): 12 min on 32 vCPUs (AMD EPYC)."]}}